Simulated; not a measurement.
{"formula": "Co2O(PO4)", "space_group": "I4_1/amd", "property": "relaxed structure and formation energy", "method": {"name": "r²SCAN", "program": "dft", "known_error": "On oxides and halides in our tests, it missed measured formation enthalpies by 0.07 eV per atom and volumes by 1% on average. Its competing phases and elements may have used one too. Put on one zero, their energies agreed within 0.13 meV per atom in nine of ten, but about one magnetic run in fifty ended in another state."}, "notes": ["A learned potential took the relaxation's first steps, and DFT finished it. No distortion of lower symmetry was looked for, except any that an order of spins or orbitals brings, so the crystal may be unstable against one.", "The hull is built from a list of measured and predicted phases of these elements, in the same method. Most of those were relaxed by a learned potential and then loosely by DFT, which in a few left the potential's cell as it was.", "In our tests the cohesive energies of 22 transition metals missed by 0.4 eV per atom on average, and a compound carries its elements' errors in proportion.", "A label such as O1 counts that element's sites, in the structure's order.", "Without a U, r²SCAN can turn an insulating oxide or halide with moments into a metal.", "r²SCAN can give a metal moments that are too large, or that the real one lacks, and can choose the wrong order."], "caution": "Some of these results are doubtful; see the notes after them.", "values": {"formation_energy_eV_per_atom": -1.754, "energy_above_hull_meV_per_atom": 27, "cohesive_energy_eV_per_atom": 5.13, "band_gap_eV": 0.0, "states_at_fermi_level_per_eV_per_atom": 0.15, "unenhanced_sommerfeld_coefficient_mJ_per_K2_per_mol_of_atoms": 0.36, "density_g_per_cm3": 4.43, "volume_Å3_per_atom": 10.72, "magnetic_order": "antiferromagnetic", "kind_of_order_is_decided_in_this_method": true, "net_moment_μB_per_formula_unit": 0.0, "dimensions_of_bonding": 3, "is_polar": false, "nearest_neighbours_Å": {"P–O": 1.53, "Co–O": 2.01}, "neighbours": {"Co": "6 O (2 at 2.01 and 4 at 2.03 Å) [CoO₆ octahedron, angles 79 to 101°]", "P": "4 O at 1.53 Å", "O1": "4 Co at 2.01 Å", "O2": "1 P at 1.53 Å and 2 Co at 2.03 Å"}, "shortest_distances_of_other_pairs_Å": {"Co–Co": 2.67}, "lowest_mixture_of_other_formulas": [{"formula": "Co2P2O7", "space_group": "P2_1/c", "share_of_atoms": 0.688, "formation_energy_eV_per_atom": -1.989, "structure_is_from": "the Materials Project"}, {"formula": "Co2O3", "space_group": "R-3c", "share_of_atoms": 0.312, "formation_energy_eV_per_atom": -1.325, "structure_is_by_analogy": true}], "energy_above_that_mixture_meV_per_atom": 27}, "structure": {"origin_choice": 2, "cell": {"a": 5.334, "c": 12.06}, "sites": [["Co", "8c", 0, 0, 0], ["P", "4b", 0, 0.25, 0.375], ["O", "4a", 0, 0.75, 0.125], ["O", "16h", 0, 0.0077, 0.3066]], "relaxed_in": "r²SCAN", "before_relaxation": {"source": "a calculated one from the Materials Project", "space_group": "I4_1/amd", "origin_choice": 2, "cell": {"a": 5.359, "c": 12.507}, "sites": [["Co", "8c", 0, 0, 0], ["P", "4b", 0, 0.25, 0.375], ["O", "4a", 0, 0.75, 0.125], ["O", "16h", 0, 0.0092, 0.3068]]}}, "notes_on_the_results": {"notes": ["The states at the Fermi level are averaged over about 0.1 eV. Its bands overlap so little that this average may be what gives it most of them, so they and the Sommerfeld coefficient are only rough.", "Through its 6 O, Co shares faces with 2 Co, and corners with 4 Co (Co–O–Co 124°) and 4 P. Through its 4 O, P shares corners with 8 Co.", "The formation energy is relative to ferromagnetic fcc Co (lower in r²SCAN than its usual form), black P (measured enthalpies usually start from red P or else from white P, which lies higher) and O₂ molecules.", "Learned potentials relaxed some other structures of this formula and put them higher, and DFT didn't calculate them, so one may still be lower. The nearest is in space group C2/c, and is estimated to lie about 20 meV per atom higher.", "The relaxed crystal is itself among the listed phases, one from the Materials Project, and the Materials Project or the COD lists a sample in its space group.", "Any gap is under 0.05 eV, as the valence and conduction bands touch or nearly do."]}, "run_times": {"relaxation_and_ground_state": ["r²SCAN single point, 6 runs (16 atoms): from 9 s (147 k-points, light settings) to 25 s (256 k-points, spin-polarised, light settings) on 4 vCPUs (AMD EPYC), summing to 1.8 min.", "r²SCAN single point, 5 runs (spin-polarised): from 10 s (16 atoms, 147 k-points, light settings) to 33 s (32 atoms, 128 k-points, light settings) on 16 vCPUs (AMD EPYC), summing to 1.8 min.", "r²SCAN relaxation, 3 runs (spin-polarised): from 12 s (16 atoms, 200 k-points, 5 steps) to 39 s (32 atoms, 60 k-points, 6 steps) on 16 vCPUs (AMD EPYC), summing to 70 s.", "r²SCAN single point, 3 runs (spin-polarised, light settings): from 24 s (32 atoms, 100 k-points) to 32 s (16 atoms, 147 k-points) on 16 vCPUs (AMD EPYC), summing to 85 s.", "r²SCAN single point with band energies, 4 runs (16 atoms, 512 k-points, spin-polarised): from 24 s (bands at 50 k-points) to 44 s (bands at 692 k-points) on 16 vCPUs (AMD EPYC), summing to 2.4 min.", "Together these used 1.9 vCPU-hours."]}}